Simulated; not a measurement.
{"formula": "BeSiN2", "space_group": "Pna2_1", "property": "relaxed structure and ground state", "method": {"name": "optB88-vdW", "program": "VASP 6.6.1", "in_general": "The crystal is relaxed with density functional theory in VASP, a plane-wave PAW code, using optB88-vdW, a nonlocal van der Waals functional, with spin. DFT starts from a learned potential's guess (PET-MAD or PET-OMat) where that lies near the starting structure, and from the starting structure too where the guess goes far. A few collinear magnetic orders are tried wherever a moment survives, and the relaxation keeps the starting symmetry unless such an order lowers it. All this is at 0 K, for perfectly ordered crystals, without zero-point energy, spin–orbit coupling or a Hubbard U. VASP gives the energies, forces and stresses, and our own optimiser moves the atoms and the cell, with the stress corrected for the finite cutoff."}, "values": {"volume_Å3_per_atom": 8.46, "density_g_per_cm3": 3.2, "formation_energy_eV_per_atom": -1.394, "band_gap_eV": 5.3, "least_direct_gap_eV": 5.45, "magnetic_order": "none"}, "structure": {"cell": {"a": 4.994, "b": 5.766, "c": 4.699}, "sites": [["Be", "4a", 0.083, 0.1253, 0], ["Si", "4a", 0.0855, 0.625, -0.0004], ["N", "4a", 0.0839, 0.1273, 0.3784], ["N", "4a", 0.0797, 0.6228, 0.3746]], "relaxed_in": "optB88-vdW", "starting_structure": "a measured one from the Crystallography Open Database", "before_relaxation": {"space_group": "Pna2_1", "cell": {"a": 4.977, "b": 5.747, "c": 4.674}, "sites": [["Be", "4a", 0.083, 0.125, 0], ["Si", "4a", 0.083, 0.625, 0], ["N", "4a", 0.083, 0.125, 0.376], ["N", "4a", 0.083, 0.625, 0.376]]}}, "measured": ["Measured at an unlisted temperature: a = 4.977 Å, b = 5.747 Å and c = 4.674 Å (Eckerlin, Zeitschrift für anorganische und allgemeine Chemie 353, 225, 1967; COD 1535904). The relaxed volume is 1.2% larger. In the measured cell, the relaxed fractional coordinates put every atom within 0.03 Å of its measured place."], "notes_on_the_results": {"notes": ["Relaxed BeSiN₂: space group Pna2_1, 16 atoms in the primitive cell, 8.46 Å³ per atom, 3.20 g/cm³", "Neighbours: Be has 4 N (2 at 1.77 and 2 at 1.78 Å) [BeN₄ tetrahedron]. Si has 4 N (3 at 1.75 and 1 at 1.76 Å) [SiN₄ tetrahedron]. N1 has 2 Si at 1.75 Å and 2 Be at 1.77 and 1.78 Å. N2 has 2 Si at 1.75 and 1.76 Å and 2 Be at 1.77 and 1.78 Å. The shortest Be–Si distance is 2.87 Å, Be–Be 2.88 Å and Si–Si 2.88 Å.", "Formation energy: −1.394 eV per atom, from hcp Be (space group P6_3/mmc), Si (space group Fd-3m) and N₂ molecules.", "Magnetism: no moments survive from a start with parallel spins.", "Band gap (optB88-vdW): 5.30 eV, indirect, from Γ to a point near k = (0, 0.35, 0). The least direct gap is 5.45 eV, at a point near k = (0, 0.28, 0). Here k is in the reciprocal axes of the conventional cell."]}, "run_times": {"this_calculation": ["VASP, optB88-vdW single point, 2 runs (16 atoms): 25 s (36 k-points, spin-polarised, light settings) and 34 s (150 k-points) on 32 vCPUs (AMD EPYC).", "The learned potential PET-OMat, finite-difference Hessian to precondition DFT's relaxation (16 atoms): 16 s on 4 vCPUs (AMD EPYC).", "VASP, optB88-vdW relaxation (16 atoms, 36 k-points, 3 steps): 52 s on 32 vCPUs (AMD EPYC).", "VASP, optB88-vdW single point with band energies (16 atoms, 72 k-points, bands at 133 k-points): 69 s on 32 vCPUs (AMD EPYC).", "Together these used 97 vCPU-minutes."]}}